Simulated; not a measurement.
{"formula": "CaAu2F8", "space_group": "P4/mcc", "property": "spin–orbit splittings at the band edges", "method": {"name": "r²SCAN with spin–orbit coupling", "program": "dft", "known_error": "In our tests on 11 semiconductors with no atom heavier than tellurium, r²SCAN's split-off energies were typically 5% under the measured ones (in Carrier and Wei, arXiv:cond-mat/0403409), while its gaps are usually too narrow, and its spin splittings have had only one test against measurement (Sakano et al., arXiv:1205.3005)."}, "notes": ["The bands, and so the gap, were made self-consistent with spin–orbit coupling, with no atom moved.", "The crystal has an inversion, which with time reversal keeps every level twofold, so no band's spins are split.", "The remaining notes are on the crystal's structure and ground state.", "In our tests on compounds of Rh, Ir, Pd, Pt or Au with oxygen or a halogen, the gap in r²SCAN was typically 30 to 50% narrower than HSE06's, which may itself be too wide."], "structure": {"cell": {"a": 5.806, "c": 10.513}, "sites": [["Ca", "2a", 0, 0, 0.25], ["Au", "4e", 0, 0.5, 0], ["F", "16n", 0.1417, 0.3072, 0.1278]], "relaxed_in": "r²SCAN", "starting_structure": "a guess, made by putting other elements into another crystal's structure, and relaxing or resizing it with learned potentials"}, "values": {"r²SCAN_gap_without_the_coupling_eV": 2.64, "r²SCAN_gap_with_the_coupling_eV": 2.55, "valence_top_at": "M", "conduction_bottom_at": "M", "valence_spin_splitting_meV": 0, "valence_spin_splitting_coefficient_α_eV_Å": 0, "conduction_spin_splitting_meV": 0, "conduction_spin_splitting_coefficient_α_eV_Å": 0}, "ground_state": {"method": "r²SCAN", "program": "dft", "energy_above_hull_meV_per_atom": 0, "magnetic_order": "none"}, "notes_on_the_results": {"notes": ["Without the coupling, neither edge is a threefold level that lies clear of the other bands, so no split-off energy is given."]}, "run_times": {"this_property": ["r²SCAN+SOC single point with band energies (22 atoms, 36 k-points, with a search for the band edges over many further k-points): 16 s on 16 vCPUs (AMD EPYC)."]}}